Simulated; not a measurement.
{"formula": "Sr2CdRuO6", "space_group": "C2/m", "property": "Bader charges", "method": {"name": "r²SCAN, with Bader's analysis of the density", "program": "our DFT code", "known_error": "In our tests on over 100 crystals, our DFT code's and VASP's mean charges of an element differed by 0.01 e in the median, and by about 0.3 e at most, in perchlorates, where our DFT code's match a calculation with all the electrons."}, "notes": ["A Bader charge is not an oxidation state: in a salt it's usually smaller, and in an alloy it also counts how the atoms share the space.", "Our own script averages the atoms' charges, and gives any maximum of the density on a bond between two like atoms of a non-metal or metalloid to those atoms.", "Electrons between the atoms, as in an electride, count as an atom's unless the density has a maximum there.", "The remaining notes are on the crystal's structure and ground state.", "Without a U, r²SCAN can turn an insulating oxide or halide with moments into a metal.", "r²SCAN can give a metal moments that are too large, or that the real one lacks, and can choose the wrong order."], "caution": "The crystal's structure or ground state is in some doubt; see the notes after the results.", "structure": {"cell": {"a": 9.847, "b": 5.693, "c": 5.828, "beta": 124.69}, "sites": [["Sr", "4i", 0.2472, 0, 0.7364], ["Cd", "2a", 0, 0, 0], ["Ru", "2d", 0, 0.5, 0.5], ["O", "4i", 0.2744, 0, 0.1875], ["O", "8j", 0.0505, 0.2642, 0.3238]], "relaxed_in": "r²SCAN", "starting_structure": "a calculated one from the Alexandria database"}, "values": {"mean_charges_e": {"Sr": 1.64, "Cd": 1.35, "Ru": 2.25, "O": -1.15}, "mean_basin_volumes_Å3": {"Sr": 16.5, "Cd": 13.3, "Ru": 9.2, "O": 13.2}}, "ground_state": {"method": "r²SCAN", "program": "our DFT code", "energy_above_hull_meV_per_atom": 21, "magnetic_order": "ferromagnetic"}, "notes_on_the_results": {"notes": ["The remaining notes are on the crystal's structure and ground state.", "The ground state leaves out spin–orbit coupling, which is strong on Ru, and can change or remove the moments, and with them the order and any gap."]}, "run_times": {"this_property": ["Our DFT code, r²SCAN single point with Bader charges (10 atoms, 784 k-points, spin-polarised): 47 s on 16 vCPUs (Intel Xeon)."]}}